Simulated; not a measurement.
{"formula": "Rb6I5Br", "space_group": "C2/m", "property": "relaxed structure and formation energy", "method": {"name": "r²SCAN+rVV10", "program": "our DFT code"}, "notes": ["A learned potential took the relaxation's first steps, and DFT finished it. No distortion of lower symmetry was looked for, except any that an order of spins or orbitals brings, so the crystal may be unstable against one.", "The values with spin–orbit coupling rest on a further run, with no atom moved. All the others leave it out. In our tests on six compounds, our DFT code and VASP differed by 0.01 eV per atom on average in the coupling's effect on the formation energy.", "The hull is built from a list of measured and predicted phases of these elements, in the same method. Most of those were relaxed by a learned potential and then loosely by DFT, which in a few left the potential's cell as it was.", "A label such as Rb1 counts that element's sites, in the structure's order.", "The formation energy is relative to bcc Rb, solid I₂ and solid Br₂.", "Our list of phases has no other structure of this formula, so none was compared.", "The gap of a halide in r²SCAN+rVV10 is typically 25 to 35% too narrow, by our tests.", "With spin–orbit coupling a gap in r²SCAN+rVV10 is usually too narrow, so it needn't be nearer the real one than the gap without."], "structure": {"cell": {"a": 8.855, "b": 15.332, "c": 8.851, "beta": 109.5}, "sites": [["Rb", "4i", 0.2603, 0, 0.7456], ["Rb", "8j", 0.2418, 0.339, 0.7429], ["I", "2a", 0, 0, 0], ["I", "4g", 0, 0.3293, 0], ["I", "4h", 0, 0.1659, 0.5], ["Br", "2d", 0, 0.5, 0.5]], "relaxed_in": "r²SCAN+rVV10", "before_relaxation": {"source": "a calculated one from the Alexandria database", "space_group": "C2/m", "cell": {"a": 9.067, "b": 15.69, "c": 9.053, "beta": 109.58}, "sites": [["Rb", "4i", 0.259, 0, 0.744], ["Rb", "8j", 0.2424, 0.3385, 0.7429], ["I", "2a", 0, 0, 0], ["I", "4g", 0, 0.3307, 0], ["I", "4h", 0, 0.1661, 0.5], ["Br", "2d", 0, 0.5, 0.5]]}}, "values": {"formation_energy_eV_per_atom": -1.752, "energy_above_hull_meV_per_atom": 4, "cohesive_energy_eV_per_atom": 2.9, "band_gap_eV": 4.41, "gap_is_direct": true, "least_direct_gap_eV": 4.41, "density_g_per_cm3": 3.6, "volume_Å3_per_atom": 47.2, "magnetic_order": "none", "formation_energy_with_spin_orbit_eV_per_atom": -1.74, "band_gap_with_spin_orbit_eV": 4.11, "least_direct_gap_with_spin_orbit_eV": 4.11, "dimensions_of_bonding": 3, "is_polar": false, "nearest_neighbours_Å": {"Rb–Br": 3.5, "Rb–I": 3.61}, "neighbours": {"Rb1": "1 Br at 3.51 Å and 5 I (2 at 3.63, 2 at 3.64 and 1 at 3.72 Å) [RbBrI₅ octahedron]", "Rb2": "1 Br at 3.50 Å and 5 I at 3.61 to 3.69 Å [RbBrI₅ octahedron]", "I1": "6 Rb (4 at 3.61 and 2 at 3.72 Å)", "I2": "6 Rb (2 at 3.61, 2 at 3.64 and 2 at 3.69 Å)", "I3": "6 Rb (2 at 3.62 and 4 at 3.63 Å)", "Br": "6 Rb (4 at 3.50 and 2 at 3.51 Å)"}, "lowest_mixture_of_other_formulas": [{"formula": "RbI", "space_group": "Fm-3m", "share_of_atoms": 0.833, "formation_energy_eV_per_atom": -1.71, "structure_is_from": "the Materials Project"}, {"formula": "RbBr", "space_group": "Pm-3m", "share_of_atoms": 0.167, "formation_energy_eV_per_atom": -1.985, "structure_is_from": "the Materials Project"}], "energy_above_that_mixture_meV_per_atom": 4}, "notes_on_the_results": {"notes": ["The RbBr in the mixture lies 3 meV per atom below its usual form, which is in space group Fm-3m (COD 9009737).", "The relaxed crystal is itself among the listed phases, one from Alexandria.", "No moments survive from a start with parallel spins.", "The band gap is direct, at Γ."], "on_the_method": {"known_error": "On compounds with a large volume per atom in our tests, it missed measured formation enthalpies by 0.06 eV per atom and volumes by 1.7% on average. Its competing phases and elements may have used any of our builds. Put on one zero, their energies agreed within 0.13 meV per atom in nine of ten, but about one magnetic run in fifty ended in another state."}}, "run_times": {"relaxation_and_ground_state": ["The learned potential PET-MAD, first guess at the structure, which DFT may not use (12 atoms): 16 s on 4 vCPUs (AMD EPYC).", "Our DFT code, r²SCAN+rVV10 single point (12 atoms, 3×3×3 k-mesh, spin-polarised): 9 s on 16 vCPUs (Intel Xeon).", "Our DFT code, r²SCAN+rVV10 single point (12 atoms, 18 k-points): 13 s on 4 vCPUs (Intel Xeon).", "Our DFT code, r²SCAN+rVV10 relaxation, 2 runs (12 atoms): 7 s (80 k-points, 2 steps) and 9 s (3×3×3 k-mesh, 5 steps) on 16 vCPUs (AMD EPYC).", "Our DFT code, r²SCAN+rVV10 single point with band energies (12 atoms, 3×3×3 k-mesh, bands at 52 k-points): 8 s on 16 vCPUs (AMD EPYC).", "Our DFT code, r²SCAN+rVV10 single point with band energies (12 atoms, 3×3×3 k-mesh, bands at 5 k-points): 12 s on 4 vCPUs (Intel Xeon).", "Our DFT code, r²SCAN+rVV10+SOC single point with band energies, 2 runs (12 atoms, 18 k-points): 9 s (with a search for the band edges over many further k-points) and 13 s (bands at 9 k-points) on 16 vCPUs.", "Together these used 17 vCPU-minutes."]}}